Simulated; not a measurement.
{"formula": "Li4TcO4", "space_group": "P-1", "property": "altermagnetism and spin splitting", "method": {"name": "r²SCAN", "program": "dft", "known_error": "Its classing of a given order agreed with a second analysis for all 137 antiferromagnets in our tests, so it is as sure as the calculated order and structure."}, "notes": ["These values belong to the calculated collinear order, which may well not be the real one, and another order would have others.", "In the calculated order, spins are opposed in all of the Tc–Tc pairs at 2.57 Å and in none at 3.14 Å. The real crystal's pattern can be another.", "The remaining notes are on the crystal's structure and ground state.", "r²SCAN can choose the wrong magnetic order, or give one to a crystal that really has none."], "caution": "The crystal's structure or ground state is in some doubt; see the notes after the results.", "values": {"is_altermagnet": false, "largest_spin_moment_within_a_sphere_μB": 1.28}, "structure": {"cell": {"a": 5.249, "b": 5.707, "c": 6.243, "alpha": 76.81, "beta": 77.63, "gamma": 72.87}, "sites": [["Li", "2i", 0.0879, 0.1583, 0.3102], ["Li", "2i", 0.1096, 0.6514, 0.3167], ["Li", "2i", 0.3872, 0.931, 0.8976], ["Li", "2i", 0.3957, 0.4319, 0.8835], ["Tc", "2i", 0.4985, 0.2254, 0.4997], ["O", "2i", 0.2028, 0.0461, 0.6314], ["O", "2i", 0.2419, 0.5431, 0.6103], ["O", "2i", 0.3615, 0.3555, 0.2058], ["O", "2i", 0.3664, 0.8647, 0.2093]], "relaxed_in": "r²SCAN", "starting_structure": "a calculated one from the Alexandria database"}, "ground_state": {"method": "r²SCAN", "program": "dft", "energy_above_hull_meV_per_atom": 22, "magnetic_order": "antiferromagnetic"}, "notes_on_the_results": {"notes": ["It isn't an altermagnet, since a translation takes one spin's atoms to the other's, which makes the two spins' bands the same at every k-point. None of the orders that were searched is one.", "The remaining notes are on the crystal's structure and ground state.", "The crystal's relaxation began in space group C2/m with 9 atoms in the primitive cell, and didn't keep that symmetry.", "Without a U, the gap in r²SCAN of a compound with moments on an open d shell can be several times too narrow."]}}